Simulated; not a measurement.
{"material": "amorphous Ga₀.₈Sr₀.₂O₁.₄ on 4H-SiC", "family": "amorphous insulators on GaN and silicon carbide", "design": {"channel": "4H-SiC", "host": "Ga", "guest": "Sr", "share": 0.2, "nitrogen": 0}, "what": "one periodic stack of amorphous Ga₀.₈Sr₀.₂O₁.₄ and 4H-SiC(0001), with two interfaces", "formula": "Ga36Sr9C120H24O75Si120", "method": "Quenched from the melt with the learned potential PET-MAD, and partly relaxed in r²SCAN with the channel's inner planes held. The barriers use this stack's line-up, HSE06 edges for the channel, and dielectric-dependent PBE0 edges for the vibrating glass. The channel is two mirrored halves, whose backs are capped with hydrogen and face each other across a gap.", "check_against_measurements": {"summary": "Barriers for holes were compared with 18 photoemission values from three groups, mostly of simple oxides on GaN. A change of insulator within one group's values was 0.63 eV off, against 1.03 eV for predicting no change, but among the metal oxides alone it was hardly better than predicting no change. Barriers for electrons failed the same check (1.6 eV off, no better than no change), and oxynitrides, the interface's own dipole and the other properties are unchecked.", "properties": {"barrier for holes": {"bar": "missed, with an error in a change of 0.63 eV, where 0.5 was allowed and predicting no change gives 1.03", "least_change_taken_as_resolved": "0.65 eV"}}, "failed": {"barrier for electrons": "an error in a change of 1.63 eV, against a bar of 0.50 and 1.60 for predicting no change"}}, "known_limit": "Against 12 measured cases on GaN and SiC, ten of this method's conduction edges were within about 0.8 eV, as often high as low. MgO's was about 3 eV too low, and that of an oxide of Al and Ti 1.5 eV too high. So a change in the barrier for electrons between insulators was no better than predicting none.", "caveats": ["By our own rule, a cell is partly crystallised if its cations' strongest Bragg peak is over half a perfect crystal's. Glassy ones have 0.15 to 0.4 of it, and some lie between.", "The hybrid's gaps of these glasses can miss those of real films by about 2 eV either way. Silica's is 9.9 eV against a measured 8.9 (Afanas'ev and Stesmans, 2000), and MgO's barriers on GaN are 2.3 eV for holes and 0.1 for electrons, against a measured 1.2 and 2.8 (Supardan and colleagues, 2019)."], "quench_ps": 13.8, "partly_crystallised": false, "strongest_bragg_peak_of_the_cations": 0.183, "barriers_ev": {"electrons": -1.214, "holes": 3.234}, "r2scan_gap_at_one_k_point_ev": 1.538, "largest_force_left_ev_angstrom": 0.064, "structure_from_learned_potential": {"lattice_angstrom": [[9.228, 5.328, 0.0], [-9.228, 5.328, 0.0], [0.0, 0.0, 45.282]], "sites_fractional": [["Si", 0.9986, 0.499, 0.6058], ["Si", 0.1653, 0.8303, 0.6065], ["Si", 0.9994, 0.0002, 0.6059], ["Si", 0.1689, 0.3326, 0.6044], ["Si", 0.3348, 0.6699, 0.6058], ["Si", 0.3365, 0.1669, 0.6034], ["Si", 0.5043, 0.5039, 0.6058], ["Si", 0.6648, 0.8324, 0.6066], ["Si", 0.4993, 0.0002, 0.605], ["Si", 0.6668, 0.3341, 0.6042], ["Si", 0.8353, 0.6672, 0.6052], ["Si", 0.8345, 0.1714, 0.6064], ["C", 0.1662, 0.6657, 0.5919], ["C", 0.3315, 0.9972, 0.5912], ["C", 0.1674, 0.1655, 0.5908], ["C", 0.3359, 0.5026, 0.5922], ["C", 0.5002, 0.8343, 0.5914], ["C", 0.5013, 0.3359, 0.591], ["C", 0.6693, 0.6688, 0.5914], ["C", 0.8326, 0.0014, 0.5928], ["C", 0.6663, 0.167, 0.5913], ["C", 0.8338, 0.5, 0.591], ["C", 0.0013, 0.8342, 0.5921], ["C", 0.002, 0.3346, 0.5915], ["Si", 0.1665, 0.6665, 0.55], ["Si", 0.3325, 0.9988, 0.5496], ["Si", 0.1664, 0.1661, 0.5494], ["Si", 0.3339, 0.5008, 0.55], ["Si", 0.5, 0.8334, 0.5498], ["Si", 0.5004, 0.3343, 0.5494], ["Si", 0.6671, 0.6672, 0.5499], ["Si", 0.8329, 0.0002, 0.5504], ["Si", 0.6666, 0.1664, 0.5497], ["Si", 0.8335, 0.5, 0.5496], ["Si", 0.0003, 0.8335, 0.55], ["Si", 0.0001, 0.3336, 0.5498], ["C", 0.1667, 0.5, 0.5358], ["C", 0.3333, 0.8333, 0.5358], ["C", 0.1667, 1.0, 0.5358], ["C", 0.3333, 0.3333, 0.5358], ["C", 0.5, 0.6667, 0.5358], ["C", 0.5, 0.1667, 0.5358], ["C", 0.6667, 0.5, 0.5358], ["C", 0.8333, 0.8333, 0.5358], ["C", 0.6667, 1.0, 0.5358], ["C", 0.8333, 0.3333, 0.5358], ["C", 0.0, 0.6667, 0.5358], ["C", 0.0, 0.1667, 0.5358], ["Si", 0.1667, 0.5, 0.494], ["Si", 0.3333, 0.8333, 0.494], ["Si", 0.1667, 1.0, 0.494], ["Si", 0.3333, 0.3333, 0.494], ["Si", 0.5, 0.6667, 0.494], ["Si", 0.5, 0.1667, 0.494], ["Si", 0.6667, 0.5, 0.494], ["Si", 0.8333, 0.8333, 0.494], ["Si", 0.6667, 1.0, 0.494], ["Si", 0.8333, 0.3333, 0.494], ["Si", 0.0, 0.6667, 0.494], ["Si", 0.0, 0.1667, 0.494], ["C", 0.1667, 0.6667, 0.4801], ["C", 0.3333, 0.0, 0.4801], ["C", 0.1667, 0.1667, 0.4801], ["C", 0.3333, 0.5, 0.4801], ["C", 0.5, 0.8333, 0.4801], ["C", 0.5, 0.3333, 0.4801], ["C", 0.6667, 0.6667, 0.4801], ["C", 0.8333, 0.0, 0.4801], ["C", 0.6667, 0.1667, 0.4801], ["C", 0.8333, 0.5, 0.4801], ["C", 0.0, 0.8333, 0.4801], ["C", 0.0, 0.3333, 0.4801], ["Si", 0.1667, 0.6667, 0.4384], ["Si", 0.3333, 0.0, 0.4384], ["Si", 0.1667, 0.1667, 0.4384], ["Si", 0.3333, 0.5, 0.4384], ["Si", 0.5, 0.8333, 0.4384], ["Si", 0.5, 0.3333, 0.4384], ["Si", 0.6667, 0.6667, 0.4384], ["Si", 0.8333, 0.0, 0.4384], ["Si", 0.6667, 0.1667, 0.4384], ["Si", 0.8333, 0.5, 0.4384], ["Si", 0.0, 0.8333, 0.4384], ["Si", 0.0, 0.3333, 0.4384], ["C", 1.0, 0.5, 0.4246], ["C", 0.1667, 0.8333, 0.4246], ["C", 0.0, 0.0, 0.4246], ["C", 0.1667, 0.3333, 0.4246], ["C", 0.3333, 0.6667, 0.4246], ["C", 0.3333, 0.1667, 0.4246], ["C", 0.5, 0.5, 0.4246], ["C", 0.6667, 0.8333, 0.4246], ["C", 0.5, 1.0, 0.4246], ["C", 0.6667, 0.3333, 0.4246], ["C", 0.8333, 0.6667, 0.4246], ["C", 0.8333, 0.1667, 0.4246], ["Si", 1.0, 0.5, 0.3828], ["Si", 0.1667, 0.8333, 0.3828], ["Si", 0.0, 0.0, 0.3828], ["Si", 0.1667, 0.3333, 0.3828], ["Si", 0.3333, 0.6667, 0.3828], ["Si", 0.3333, 0.1667, 0.3828], ["Si", 0.5, 0.5, 0.3828], ["Si", 0.6667, 0.8333, 0.3828], ["Si", 0.5, 1.0, 0.3828], ["Si", 0.6667, 0.3333, 0.3828], ["Si", 0.8333, 0.6667, 0.3828], ["Si", 0.8333, 0.1667, 0.3828], ["C", 0.1667, 0.6667, 0.3688], ["C", 0.3333, 0.0, 0.3688], ["C", 0.1667, 0.1667, 0.3688], ["C", 0.3333, 0.5, 0.3688], ["C", 0.5, 0.8333, 0.3688], ["C", 0.5, 0.3333, 0.3688], ["C", 0.6667, 0.6667, 0.3688], ["C", 0.8333, 0.0, 0.3688], ["C", 0.6667, 0.1667, 0.3688], ["C", 0.8333, 0.5, 0.3688], ["C", 0.0, 0.8333, 0.3688], ["C", 0.0, 0.3333, 0.3688], ["H", 0.1667, 0.6667, 0.3452], ["H", 0.3333, 0.0, 0.3452], ["H", 0.1667, 0.1667, 0.3452], ["H", 0.3333, 0.5, 0.3452], ["H", 0.5, 0.8333, 0.3452], ["H", 0.5, 0.3333, 0.3452], ["H", 0.6667, 0.6667, 0.3452], ["H", 0.8333, 0.0, 0.3452], ["H", 0.6667, 0.1667, 0.3452], ["H", 0.8333, 0.5, 0.3452], ["H", 0.0, 0.8333, 0.3452], ["H", 0.0, 0.3333, 0.3452], ["Si", 0.9972, 0.4999, 0.9997], ["Si", 0.1641, 0.8343, 0.9987], ["Si", 0.9979, 0.002, 0.9994], ["Si", 0.1651, 0.3383, 0.0009], ["Si", 0.334, 0.6745, 0.0012], ["Si", 0.3328, 0.1685, 0.9998], ["Si", 0.4979, 0.4966, 0.9998], ["Si", 0.6653, 0.8354, 0.999], ["Si", 0.5007, 0.003, 0.9988], ["Si", 0.6627, 0.3344, 0.9981], ["Si", 0.8295, 0.6664, 0.9983], ["Si", 0.8329, 0.1663, 0.0008], ["C", 0.1638, 0.6682, 0.0139], ["C", 0.3323, 0.0012, 0.0131], ["C", 0.1655, 0.169, 0.0133], ["C", 0.3329, 0.5035, 0.0135], ["C", 0.5018, 0.8383, 0.0143], ["C", 0.498, 0.3323, 0.0144], ["C", 0.6636, 0.6669, 0.013], ["C", 0.8324, 0.0001, 0.014], ["C", 0.6669, 0.1693, 0.013], ["C", 0.8304, 0.5006, 0.013], ["C", 0.9977, 0.8349, 0.0126], ["C", 0.9983, 0.334, 0.0145], ["Si", 0.1658, 0.6671, 0.0554], ["Si", 0.3333, 0.0001, 0.055], ["Si", 0.1664, 0.1668, 0.0554], ["Si", 0.3334, 0.5006, 0.0555], ["Si", 0.5007, 0.8346, 0.0555], ["Si", 0.5, 0.333, 0.0555], ["Si", 0.6661, 0.6667, 0.0549], ["Si", 0.8331, 0.9997, 0.0555], ["Si", 0.6665, 0.1672, 0.055], ["Si", 0.8325, 0.5001, 0.0549], ["Si", 0.9994, 0.8334, 0.0548], ["Si", 0.9996, 0.3335, 0.0558], ["C", 0.1667, 0.5, 0.0694], ["C", 0.3333, 0.8333, 0.0694], ["C", 0.1667, 1.0, 0.0694], ["C", 0.3333, 0.3333, 0.0694], ["C", 0.5, 0.6667, 0.0694], ["C", 0.5, 0.1667, 0.0694], ["C", 0.6667, 0.5, 0.0694], ["C", 0.8333, 0.8333, 0.0694], ["C", 0.6667, 1.0, 0.0694], ["C", 0.8333, 0.3333, 0.0694], ["C", 0.0, 0.6667, 0.0694], ["C", 0.0, 0.1667, 0.0694], ["Si", 0.1667, 0.5, 0.1112], ["Si", 0.3333, 0.8333, 0.1112], ["Si", 0.1667, 1.0, 0.1112], ["Si", 0.3333, 0.3333, 0.1112], ["Si", 0.5, 0.6667, 0.1112], ["Si", 0.5, 0.1667, 0.1112], ["Si", 0.6667, 0.5, 0.1112], ["Si", 0.8333, 0.8333, 0.1112], ["Si", 0.6667, 1.0, 0.1112], ["Si", 0.8333, 0.3333, 0.1112], ["Si", 0.0, 0.6667, 0.1112], ["Si", 0.0, 0.1667, 0.1112], ["C", 0.1667, 0.6667, 0.1251], ["C", 0.3333, 0.0, 0.1251], ["C", 0.1667, 0.1667, 0.1251], ["C", 0.3333, 0.5, 0.1251], ["C", 0.5, 0.8333, 0.1251], ["C", 0.5, 0.3333, 0.1251], ["C", 0.6667, 0.6667, 0.1251], ["C", 0.8333, 0.0, 0.1251], ["C", 0.6667, 0.1667, 0.1251], ["C", 0.8333, 0.5, 0.1251], ["C", 0.0, 0.8333, 0.1251], ["C", 0.0, 0.3333, 0.1251], ["Si", 0.1667, 0.6667, 0.1668], ["Si", 0.3333, 0.0, 0.1668], ["Si", 0.1667, 0.1667, 0.1668], ["Si", 0.3333, 0.5, 0.1668], ["Si", 0.5, 0.8333, 0.1668], ["Si", 0.5, 0.3333, 0.1668], ["Si", 0.6667, 0.6667, 0.1668], ["Si", 0.8333, 0.0, 0.1668], ["Si", 0.6667, 0.1667, 0.1668], ["Si", 0.8333, 0.5, 0.1668], ["Si", 0.0, 0.8333, 0.1668], ["Si", 0.0, 0.3333, 0.1668], ["C", 1.0, 0.5, 0.1806], ["C", 0.1667, 0.8333, 0.1806], ["C", 0.0, 0.0, 0.1806], ["C", 0.1667, 0.3333, 0.1806], ["C", 0.3333, 0.6667, 0.1806], ["C", 0.3333, 0.1667, 0.1806], ["C", 0.5, 0.5, 0.1806], ["C", 0.6667, 0.8333, 0.1806], ["C", 0.5, 1.0, 0.1806], ["C", 0.6667, 0.3333, 0.1806], ["C", 0.8333, 0.6667, 0.1806], ["C", 0.8333, 0.1667, 0.1806], ["Si", 1.0, 0.5, 0.2224], ["Si", 0.1667, 0.8333, 0.2224], ["Si", 0.0, 0.0, 0.2224], ["Si", 0.1667, 0.3333, 0.2224], ["Si", 0.3333, 0.6667, 0.2224], ["Si", 0.3333, 0.1667, 0.2224], ["Si", 0.5, 0.5, 0.2224], ["Si", 0.6667, 0.8333, 0.2224], ["Si", 0.5, 1.0, 0.2224], ["Si", 0.6667, 0.3333, 0.2224], ["Si", 0.8333, 0.6667, 0.2224], ["Si", 0.8333, 0.1667, 0.2224], ["C", 0.1667, 0.6667, 0.2363], ["C", 0.3333, 0.0, 0.2363], ["C", 0.1667, 0.1667, 0.2363], ["C", 0.3333, 0.5, 0.2363], ["C", 0.5, 0.8333, 0.2363], ["C", 0.5, 0.3333, 0.2363], ["C", 0.6667, 0.6667, 0.2363], ["C", 0.8333, 0.0, 0.2363], ["C", 0.6667, 0.1667, 0.2363], ["C", 0.8333, 0.5, 0.2363], ["C", 0.0, 0.8333, 0.2363], ["C", 0.0, 0.3333, 0.2363], ["H", 0.1667, 0.6667, 0.26], ["H", 0.3333, 0.0, 0.26], ["H", 0.1667, 0.1667, 0.26], ["H", 0.3333, 0.5, 0.26], ["H", 0.5, 0.8333, 0.26], ["H", 0.5, 0.3333, 0.26], ["H", 0.6667, 0.6667, 0.26], ["H", 0.8333, 0.0, 0.26], ["H", 0.6667, 0.1667, 0.26], ["H", 0.8333, 0.5, 0.26], ["H", 0.0, 0.8333, 0.26], ["H", 0.0, 0.3333, 0.26], ["O", 0.8316, 0.5038, 0.6854], ["Sr", 0.648, 0.7857, 0.8087], ["O", 0.4088, 0.3336, 0.7451], ["Ga", 0.183, 0.9843, 0.7091], ["O", 0.9042, 0.6503, 0.899], ["O", 0.2975, 0.2829, 0.914], ["Sr", 0.6455, 0.3002, 0.7328], ["Ga", 0.5126, 0.5205, 0.8741], ["O", 0.2302, 0.8702, 0.8059], ["Ga", 0.5177, 0.6761, 0.6702], ["Sr", 0.1669, 0.4859, 0.6758], ["O", 0.6744, 0.8482, 0.9631], ["Ga", 0.4999, 0.3327, 0.9389], ["Ga", 0.0953, 0.6882, 0.7353], ["O", 0.157, 0.339, 0.9635], ["O", 0.9468, 0.5498, 0.8049], ["O", 0.3618, 0.382, 0.7987], ["Ga", 0.5447, 0.0564, 0.9247], ["Sr", 0.1953, 0.8917, 0.8708], ["Ga", 0.0018, 0.0453, 0.8331], ["O", 0.3411, 0.1689, 0.6399], ["O", 0.5508, 0.1904, 0.7846], ["O", 0.0177, 0.1852, 0.916], ["Ga", 0.2738, 0.7853, 0.9405], ["O", 0.342, 0.0026, 0.6871], ["Ga", 0.8432, 0.58, 0.7748], ["O", 0.5133, 0.3716, 0.8527], ["O", 0.2107, 0.1722, 0.696], ["O", 0.6528, 0.8258, 0.6422], ["Sr", 0.7704, 0.1828, 0.8067], ["O", 0.6769, 0.6664, 0.6881], ["Ga", 0.1752, 0.5127, 0.8544], ["O", 0.041, 0.32, 0.8617], ["Ga", 0.4389, 0.0238, 0.8054], ["O", 0.8265, 0.664, 0.9629], ["O", 0.2184, 0.6598, 0.7629], ["O", 0.9335, 0.4889, 0.7451], ["O", 0.5431, 0.9326, 0.8002], ["O", 0.0887, 0.621, 0.862], ["O", 0.2059, 0.1043, 0.7988], ["O", 0.6911, 0.5687, 0.7991], ["O", 0.0916, 0.0623, 0.7488], ["O", 0.162, 0.813, 0.6433], ["O", 0.7131, 0.0595, 0.9109], ["O", 0.3717, 0.9085, 0.9092], ["Ga", 0.3831, 0.3575, 0.7048], ["Ga", 0.9757, 0.3404, 0.7379], ["Ga", 0.8015, 0.7353, 0.7195], ["O", 0.9916, 0.8191, 0.7005], ["Sr", 0.82, 0.5722, 0.8467], ["O", 0.8432, 0.1631, 0.964], ["Ga", 0.0092, 0.5593, 0.9021], ["O", 0.9944, 0.484, 0.9642], ["Ga", 0.1763, 0.1619, 0.6562], ["O", 0.3259, 0.1781, 0.963], ["O", 0.4965, 0.0004, 0.9631], ["O", 0.6613, 0.3335, 0.6407], ["O", 0.9897, 0.4958, 0.6421], ["O", 0.7106, 0.5616, 0.7434], ["O", 0.3404, 0.68, 0.6424], ["O", 0.5204, 0.5176, 0.642], ["Ga", 0.3452, 0.844, 0.6678], ["Ga", 0.1656, 0.2741, 0.8847], ["O", 0.1798, 0.1645, 0.8532], ["O", 0.009, 0.0106, 0.6422], ["Ga", 0.4988, 0.1636, 0.6667], ["O", 0.9523, 0.3029, 0.6981], ["O", 0.4079, 0.0988, 0.8424], ["O", 0.4871, 0.0021, 0.6412], ["O", 0.8121, 0.8496, 0.9133], ["Ga", 0.8043, 0.8642, 0.8738], ["O", 0.5911, 0.5189, 0.9111], ["Ga", 0.6731, 0.5098, 0.666], ["O", 0.6446, 0.6974, 0.8586], ["Ga", 0.1499, 0.9389, 0.7745], ["O", 0.8357, 0.1898, 0.642], ["O", 0.905, 0.3621, 0.909], ["O", 0.7724, 0.8799, 0.7358], ["Sr", 0.3718, 0.5542, 0.9302], ["O", 0.3207, 0.4857, 0.8738], ["O", 0.6594, 0.1798, 0.6883], ["Ga", 0.2344, 0.2412, 0.7677], ["O", 0.1498, 0.6912, 0.6959], ["O", 0.382, 0.5193, 0.6955], ["O", 0.4879, 0.477, 0.9642], ["O", 0.5298, 0.2138, 0.9089], ["O", 0.9994, 0.0195, 0.9624], ["Ga", 0.8452, 0.2032, 0.882], ["O", 0.9511, 0.8638, 0.8496], ["Ga", 0.2812, 0.5269, 0.779], ["Ga", 0.9054, 0.0318, 0.758], ["O", 0.8426, 0.1671, 0.7546], ["O", 0.8413, 0.6616, 0.6413], ["O", 0.1636, 0.8337, 0.9628], ["Sr", 0.7578, 0.012, 0.6815], ["O", 0.1759, 0.3216, 0.6405], ["Ga", 0.1425, 0.6706, 0.801], ["O", 0.2372, 0.5752, 0.816], ["O", 0.7308, 0.2555, 0.857], ["O", 0.5264, 0.3373, 0.6877], ["O", 0.8916, 0.0145, 0.7991], ["O", 0.2483, 0.9208, 0.7418], ["Ga", 0.9802, 0.3291, 0.9435], ["O", 0.4834, 0.8179, 0.6902], ["O", 0.4736, 0.632, 0.7684], ["O", 0.1482, 0.3601, 0.7588], ["O", 0.9941, 0.7579, 0.7618], ["O", 0.3432, 0.6935, 0.9657], ["O", 0.1836, 0.6158, 0.9178], ["Ga", 0.5382, 0.4967, 0.7712], ["Ga", 0.9941, 0.681, 0.6694], ["Ga", 0.7796, 0.6646, 0.9254], ["O", 0.6428, 0.327, 0.9624], ["Ga", 0.1622, 0.1785, 0.9442], ["O", 0.8448, 0.0429, 0.8577], ["Ga", 0.8269, 0.3318, 0.6689], ["Ga", 0.8122, 0.9943, 0.9391], ["Sr", 0.4662, 0.8441, 0.7434], ["Ga", 0.5558, 0.2306, 0.8688], ["Ga", 0.3474, 0.2403, 0.8276]]}, "structure_after_r2scan": {"lattice_angstrom": [[9.228, 5.328, 0.0], [-9.228, 5.328, 0.0], [0.0, 0.0, 45.282]], "sites_fractional": [["Si", 1.0, 0.4983, 0.6056], ["Si", 0.1661, 0.8295, 0.6064], ["Si", 0.9994, 0.9989, 0.6059], ["Si", 0.1697, 0.3311, 0.6044], ["Si", 0.3355, 0.6687, 0.6058], ["Si", 0.3375, 0.1658, 0.6034], ["Si", 0.5047, 0.5026, 0.6058], ["Si", 0.6654, 0.8308, 0.6063], ["Si", 0.4999, 0.9987, 0.6048], ["Si", 0.6677, 0.3329, 0.6039], ["Si", 0.8358, 0.6658, 0.6052], ["Si", 0.8355, 0.1706, 0.606], ["C", 0.1671, 0.6651, 0.5919], ["C", 0.3324, 0.9966, 0.5913], ["C", 0.168, 0.1641, 0.591], ["C", 0.3362, 0.5014, 0.5923], ["C", 0.5009, 0.8331, 0.5914], ["C", 0.5019, 0.3349, 0.5911], ["C", 0.6698, 0.6674, 0.5914], ["C", 0.833, 0.0003, 0.5928], ["C", 0.6669, 0.1658, 0.5914], ["C", 0.8347, 0.4991, 0.591], ["C", 0.0016, 0.8333, 0.5923], ["C", 0.0032, 0.3339, 0.5915], ["Si", 0.1667, 0.6663, 0.5499], ["Si", 0.3325, 0.9986, 0.5496], ["Si", 0.1665, 0.1658, 0.5494], ["Si", 0.334, 0.5006, 0.55], ["Si", 0.5001, 0.8333, 0.5498], ["Si", 0.5005, 0.3341, 0.5494], ["Si", 0.6673, 0.6668, 0.5498], ["Si", 0.833, 0.9999, 0.5503], ["Si", 0.6667, 0.1662, 0.5496], ["Si", 0.8336, 0.4998, 0.5495], ["Si", 0.0004, 0.8334, 0.55], ["Si", 0.0005, 0.3336, 0.5498], ["C", 0.1667, 0.5, 0.5358], ["C", 0.3333, 0.8333, 0.5358], ["C", 0.1667, 1.0, 0.5358], ["C", 0.3333, 0.3333, 0.5358], ["C", 0.5, 0.6667, 0.5358], ["C", 0.5, 0.1667, 0.5358], ["C", 0.6667, 0.5, 0.5358], ["C", 0.8333, 0.8333, 0.5358], ["C", 0.6667, 1.0, 0.5358], ["C", 0.8333, 0.3333, 0.5358], ["C", 0.0, 0.6667, 0.5358], ["C", 0.0, 0.1667, 0.5358], ["Si", 0.1667, 0.5, 0.494], ["Si", 0.3333, 0.8333, 0.494], ["Si", 0.1667, 1.0, 0.494], ["Si", 0.3333, 0.3333, 0.494], ["Si", 0.5, 0.6667, 0.494], ["Si", 0.5, 0.1667, 0.494], ["Si", 0.6667, 0.5, 0.494], ["Si", 0.8333, 0.8333, 0.494], ["Si", 0.6667, 1.0, 0.494], ["Si", 0.8333, 0.3333, 0.494], ["Si", 0.0, 0.6667, 0.494], ["Si", 0.0, 0.1667, 0.494], ["C", 0.1667, 0.6667, 0.4801], ["C", 0.3333, 0.0, 0.4801], ["C", 0.1667, 0.1667, 0.4801], ["C", 0.3333, 0.5, 0.4801], ["C", 0.5, 0.8333, 0.4801], ["C", 0.5, 0.3333, 0.4801], ["C", 0.6667, 0.6667, 0.4801], ["C", 0.8333, 0.0, 0.4801], ["C", 0.6667, 0.1667, 0.4801], ["C", 0.8333, 0.5, 0.4801], ["C", 0.0, 0.8333, 0.4801], ["C", 0.0, 0.3333, 0.4801], ["Si", 0.1667, 0.6667, 0.4384], ["Si", 0.3333, 0.0, 0.4384], ["Si", 0.1667, 0.1667, 0.4384], ["Si", 0.3333, 0.5, 0.4384], ["Si", 0.5, 0.8333, 0.4384], ["Si", 0.5, 0.3333, 0.4384], ["Si", 0.6667, 0.6667, 0.4384], ["Si", 0.8333, 0.0, 0.4384], ["Si", 0.6667, 0.1667, 0.4384], ["Si", 0.8333, 0.5, 0.4384], ["Si", 0.0, 0.8333, 0.4384], ["Si", 0.0, 0.3333, 0.4384], ["C", 1.0, 0.5, 0.4246], ["C", 0.1667, 0.8333, 0.4246], ["C", 0.0, 0.0, 0.4246], ["C", 0.1667, 0.3333, 0.4246], ["C", 0.3333, 0.6667, 0.4246], ["C", 0.3333, 0.1667, 0.4246], ["C", 0.5, 0.5, 0.4246], ["C", 0.6667, 0.8333, 0.4246], ["C", 0.5, 1.0, 0.4246], ["C", 0.6667, 0.3333, 0.4246], ["C", 0.8333, 0.6667, 0.4246], ["C", 0.8333, 0.1667, 0.4246], ["Si", 1.0, 0.5, 0.3828], ["Si", 0.1667, 0.8333, 0.3828], ["Si", 0.0, 0.0, 0.3828], ["Si", 0.1667, 0.3333, 0.3828], ["Si", 0.3333, 0.6667, 0.3828], ["Si", 0.3333, 0.1667, 0.3828], ["Si", 0.5, 0.5, 0.3828], ["Si", 0.6667, 0.8333, 0.3828], ["Si", 0.5, 1.0, 0.3828], ["Si", 0.6667, 0.3333, 0.3828], ["Si", 0.8333, 0.6667, 0.3828], ["Si", 0.8333, 0.1667, 0.3828], ["C", 0.1667, 0.6667, 0.3688], ["C", 0.3333, 0.0, 0.3688], ["C", 0.1667, 0.1667, 0.3688], ["C", 0.3333, 0.5, 0.3688], ["C", 0.5, 0.8333, 0.3688], ["C", 0.5, 0.3333, 0.3688], ["C", 0.6667, 0.6667, 0.3688], ["C", 0.8333, 0.0, 0.3688], ["C", 0.6667, 0.1667, 0.3688], ["C", 0.8333, 0.5, 0.3688], ["C", 0.0, 0.8333, 0.3688], ["C", 0.0, 0.3333, 0.3688], ["H", 0.1667, 0.6667, 0.3452], ["H", 0.3333, 0.0, 0.3452], ["H", 0.1667, 0.1667, 0.3452], ["H", 0.3333, 0.5, 0.3452], ["H", 0.5, 0.8333, 0.3452], ["H", 0.5, 0.3333, 0.3452], ["H", 0.6667, 0.6667, 0.3452], ["H", 0.8333, 0.0, 0.3452], ["H", 0.6667, 0.1667, 0.3452], ["H", 0.8333, 0.5, 0.3452], ["H", 0.0, 0.8333, 0.3452], ["H", 0.0, 0.3333, 0.3452], ["Si", 0.9972, 0.5012, 0.0004], ["Si", 0.1647, 0.8335, 0.9989], ["Si", 0.9971, 0.9999, 0.9999], ["Si", 0.1646, 0.3359, 0.0008], ["Si", 0.3339, 0.6723, 0.0013], ["Si", 0.332, 0.1666, 0.0002], ["Si", 0.4974, 0.4955, 0.9999], ["Si", 0.6648, 0.8336, 0.9994], ["Si", 0.5, 0.001, 0.9993], ["Si", 0.662, 0.3329, 0.9985], ["Si", 0.8294, 0.665, 0.9988], ["Si", 0.8318, 0.1641, 0.0012], ["C", 0.1643, 0.6676, 0.014], ["C", 0.3324, 0.0003, 0.0132], ["C", 0.1648, 0.1675, 0.0133], ["C", 0.3321, 0.5015, 0.0133], ["C", 0.5012, 0.8365, 0.0143], ["C", 0.4975, 0.3311, 0.0144], ["C", 0.6633, 0.6654, 0.013], ["C", 0.8319, 0.9986, 0.0142], ["C", 0.6664, 0.1678, 0.0129], ["C", 0.8298, 0.4993, 0.0132], ["C", 0.9978, 0.8335, 0.0126], ["C", 0.9981, 0.3333, 0.0142], ["Si", 0.166, 0.6671, 0.0555], ["Si", 0.3333, 0.9999, 0.0552], ["Si", 0.1663, 0.1667, 0.0555], ["Si", 0.3332, 0.5002, 0.0555], ["Si", 0.5006, 0.8342, 0.0556], ["Si", 0.4999, 0.3328, 0.0556], ["Si", 0.6659, 0.6663, 0.055], ["Si", 0.8329, 0.9992, 0.0557], ["Si", 0.6664, 0.1669, 0.0552], ["Si", 0.8323, 0.4997, 0.0551], ["Si", 0.9995, 0.8331, 0.055], ["Si", 0.9996, 0.3334, 0.0558], ["C", 0.1667, 0.5, 0.0694], ["C", 0.3333, 0.8333, 0.0694], ["C", 0.1667, 1.0, 0.0694], ["C", 0.3333, 0.3333, 0.0694], ["C", 0.5, 0.6667, 0.0694], ["C", 0.5, 0.1667, 0.0694], ["C", 0.6667, 0.5, 0.0694], ["C", 0.8333, 0.8333, 0.0694], ["C", 0.6667, 1.0, 0.0694], ["C", 0.8333, 0.3333, 0.0694], ["C", 0.0, 0.6667, 0.0694], ["C", 0.0, 0.1667, 0.0694], ["Si", 0.1667, 0.5, 0.1112], ["Si", 0.3333, 0.8333, 0.1112], ["Si", 0.1667, 1.0, 0.1112], ["Si", 0.3333, 0.3333, 0.1112], ["Si", 0.5, 0.6667, 0.1112], ["Si", 0.5, 0.1667, 0.1112], ["Si", 0.6667, 0.5, 0.1112], ["Si", 0.8333, 0.8333, 0.1112], ["Si", 0.6667, 1.0, 0.1112], ["Si", 0.8333, 0.3333, 0.1112], ["Si", 0.0, 0.6667, 0.1112], ["Si", 0.0, 0.1667, 0.1112], ["C", 0.1667, 0.6667, 0.1251], ["C", 0.3333, 0.0, 0.1251], ["C", 0.1667, 0.1667, 0.1251], ["C", 0.3333, 0.5, 0.1251], ["C", 0.5, 0.8333, 0.1251], ["C", 0.5, 0.3333, 0.1251], ["C", 0.6667, 0.6667, 0.1251], ["C", 0.8333, 0.0, 0.1251], ["C", 0.6667, 0.1667, 0.1251], ["C", 0.8333, 0.5, 0.1251], ["C", 0.0, 0.8333, 0.1251], ["C", 0.0, 0.3333, 0.1251], ["Si", 0.1667, 0.6667, 0.1668], ["Si", 0.3333, 0.0, 0.1668], ["Si", 0.1667, 0.1667, 0.1668], ["Si", 0.3333, 0.5, 0.1668], ["Si", 0.5, 0.8333, 0.1668], ["Si", 0.5, 0.3333, 0.1668], ["Si", 0.6667, 0.6667, 0.1668], ["Si", 0.8333, 0.0, 0.1668], ["Si", 0.6667, 0.1667, 0.1668], ["Si", 0.8333, 0.5, 0.1668], ["Si", 0.0, 0.8333, 0.1668], ["Si", 0.0, 0.3333, 0.1668], ["C", 1.0, 0.5, 0.1806], ["C", 0.1667, 0.8333, 0.1806], ["C", 0.0, 0.0, 0.1806], ["C", 0.1667, 0.3333, 0.1806], ["C", 0.3333, 0.6667, 0.1806], ["C", 0.3333, 0.1667, 0.1806], ["C", 0.5, 0.5, 0.1806], ["C", 0.6667, 0.8333, 0.1806], ["C", 0.5, 1.0, 0.1806], ["C", 0.6667, 0.3333, 0.1806], ["C", 0.8333, 0.6667, 0.1806], ["C", 0.8333, 0.1667, 0.1806], ["Si", 1.0, 0.5, 0.2224], ["Si", 0.1667, 0.8333, 0.2224], ["Si", 0.0, 0.0, 0.2224], ["Si", 0.1667, 0.3333, 0.2224], ["Si", 0.3333, 0.6667, 0.2224], ["Si", 0.3333, 0.1667, 0.2224], ["Si", 0.5, 0.5, 0.2224], ["Si", 0.6667, 0.8333, 0.2224], ["Si", 0.5, 1.0, 0.2224], ["Si", 0.6667, 0.3333, 0.2224], ["Si", 0.8333, 0.6667, 0.2224], ["Si", 0.8333, 0.1667, 0.2224], ["C", 0.1667, 0.6667, 0.2363], ["C", 0.3333, 0.0, 0.2363], ["C", 0.1667, 0.1667, 0.2363], ["C", 0.3333, 0.5, 0.2363], ["C", 0.5, 0.8333, 0.2363], ["C", 0.5, 0.3333, 0.2363], ["C", 0.6667, 0.6667, 0.2363], ["C", 0.8333, 0.0, 0.2363], ["C", 0.6667, 0.1667, 0.2363], ["C", 0.8333, 0.5, 0.2363], ["C", 0.0, 0.8333, 0.2363], ["C", 0.0, 0.3333, 0.2363], ["H", 0.1667, 0.6667, 0.26], ["H", 0.3333, 0.0, 0.26], ["H", 0.1667, 0.1667, 0.26], ["H", 0.3333, 0.5, 0.26], ["H", 0.5, 0.8333, 0.26], ["H", 0.5, 0.3333, 0.26], ["H", 0.6667, 0.6667, 0.26], ["H", 0.8333, 0.0, 0.26], ["H", 0.6667, 0.1667, 0.26], ["H", 0.8333, 0.5, 0.26], ["H", 0.0, 0.8333, 0.26], ["H", 0.0, 0.3333, 0.26], ["O", 0.8356, 0.5005, 0.6855], ["Sr", 0.6677, 0.7771, 0.8088], ["O", 0.4221, 0.3275, 0.7443], ["Ga", 0.1866, 0.9803, 0.7092], ["O", 0.8978, 0.6251, 0.899], ["O", 0.3098, 0.2824, 0.9146], ["Sr", 0.6546, 0.2932, 0.7317], ["Ga", 0.5193, 0.5072, 0.874], ["O", 0.2458, 0.8572, 0.8059], ["Ga", 0.5204, 0.6719, 0.6697], ["Sr", 0.1706, 0.4806, 0.6753], ["O", 0.6737, 0.8459, 0.9634], ["Ga", 0.4983, 0.3284, 0.9393], ["Ga", 0.1129, 0.6873, 0.7347], ["O", 0.1528, 0.332, 0.9626], ["O", 0.9585, 0.5357, 0.8044], ["O", 0.3761, 0.3727, 0.7986], ["Ga", 0.5595, 0.0587, 0.9257], ["Sr", 0.2128, 0.8748, 0.8695], ["Ga", 0.009, 0.0334, 0.835], ["O", 0.3429, 0.1671, 0.64], ["O", 0.5654, 0.1736, 0.7829], ["O", 0.029, 0.1533, 0.9117], ["Ga", 0.2892, 0.7976, 0.9416], ["O", 0.3457, 0.0013, 0.687], ["Ga", 0.8573, 0.5684, 0.774], ["O", 0.5239, 0.359, 0.8531], ["O", 0.214, 0.1697, 0.6958], ["O", 0.6547, 0.8221, 0.6421], ["Sr", 0.7875, 0.1735, 0.8077], ["O", 0.6786, 0.6611, 0.6884], ["Ga", 0.1778, 0.4931, 0.8532], ["O", 0.0486, 0.2985, 0.8594], ["Ga", 0.4545, 0.0116, 0.8051], ["O", 0.8288, 0.6618, 0.9633], ["O", 0.235, 0.6533, 0.762], ["O", 0.9485, 0.4848, 0.7448], ["O", 0.5613, 0.9224, 0.801], ["O", 0.0904, 0.5998, 0.8615], ["O", 0.2371, 0.0984, 0.7964], ["O", 0.7034, 0.5514, 0.7987], ["O", 0.1052, 0.0536, 0.7482], ["O", 0.1633, 0.8127, 0.6432], ["O", 0.7254, 0.0546, 0.9118], ["O", 0.3888, 0.9137, 0.909], ["Ga", 0.3879, 0.3536, 0.7044], ["Ga", 0.9881, 0.3338, 0.7379], ["Ga", 0.807, 0.7273, 0.719], ["O", 0.9964, 0.8135, 0.7006], ["Sr", 0.8283, 0.5542, 0.8464], ["O", 0.8436, 0.1601, 0.9641], ["Ga", 0.0194, 0.553, 0.9025], ["O", 0.9953, 0.4899, 0.9645], ["Ga", 0.178, 0.1586, 0.6559], ["O", 0.3242, 0.174, 0.9632], ["O", 0.494, 0.9951, 0.9631], ["O", 0.6636, 0.3318, 0.6406], ["O", 0.993, 0.4957, 0.6422], ["O", 0.7236, 0.5559, 0.7432], ["O", 0.3419, 0.6776, 0.6426], ["O", 0.5211, 0.5149, 0.6423], ["Ga", 0.3481, 0.8406, 0.6681], ["Ga", 0.1793, 0.2596, 0.8837], ["O", 0.1943, 0.1513, 0.8519], ["O", 0.008, 0.0093, 0.6425], ["Ga", 0.5021, 0.1603, 0.6661], ["O", 0.9563, 0.2985, 0.6983], ["O", 0.4261, 0.0892, 0.8418], ["O", 0.489, 0.9992, 0.6413], ["O", 0.8114, 0.8335, 0.914], ["Ga", 0.8136, 0.8476, 0.8746], ["O", 0.5932, 0.5104, 0.9115], ["Ga", 0.6765, 0.5063, 0.6655], ["O", 0.6554, 0.6821, 0.8583], ["Ga", 0.1666, 0.9288, 0.7745], ["O", 0.8392, 0.1893, 0.6418], ["O", 0.9377, 0.3553, 0.9091], ["O", 0.7812, 0.8701, 0.7375], ["Sr", 0.3761, 0.5548, 0.9297], ["O", 0.3266, 0.4728, 0.8731], ["O", 0.6637, 0.1752, 0.6877], ["Ga", 0.2503, 0.2335, 0.7671], ["O", 0.1573, 0.6881, 0.6947], ["O", 0.3852, 0.516, 0.6963], ["O", 0.4858, 0.4741, 0.9641], ["O", 0.5453, 0.2139, 0.9093], ["O", 0.9979, 0.0164, 0.9627], ["Ga", 0.8617, 0.1895, 0.883], ["O", 0.9633, 0.8518, 0.8507], ["Ga", 0.2959, 0.5194, 0.7785], ["Ga", 0.921, 0.0249, 0.7581], ["O", 0.8606, 0.1611, 0.7555], ["O", 0.842, 0.6582, 0.6415], ["O", 0.1676, 0.8346, 0.9629], ["Sr", 0.7674, 0.0087, 0.6795], ["O", 0.1776, 0.3184, 0.6406], ["Ga", 0.1529, 0.6578, 0.7997], ["O", 0.2446, 0.5607, 0.8154], ["O", 0.7461, 0.2461, 0.8585], ["O", 0.5314, 0.3339, 0.6876], ["O", 0.9135, 0.0084, 0.7995], ["O", 0.2556, 0.9092, 0.7407], ["Ga", 0.9805, 0.3318, 0.9471], ["O", 0.4898, 0.8154, 0.6901], ["O", 0.4893, 0.6239, 0.7691], ["O", 0.1627, 0.3523, 0.7585], ["O", 0.0093, 0.7491, 0.7633], ["O", 0.3433, 0.6886, 0.9656], ["O", 0.1985, 0.6344, 0.9167], ["Ga", 0.5515, 0.4872, 0.771], ["Ga", 0.9985, 0.6752, 0.6683], ["Ga", 0.7817, 0.65, 0.9259], ["O", 0.6427, 0.3244, 0.9626], ["Ga", 0.1629, 0.1714, 0.9434], ["O", 0.8477, 0.0235, 0.8577], ["Ga", 0.8301, 0.329, 0.6683], ["Ga", 0.8184, 0.9835, 0.9399], ["Sr", 0.4924, 0.8364, 0.7434], ["Ga", 0.5684, 0.2188, 0.8693], ["Ga", 0.3635, 0.2288, 0.8269]]}, "definitions": "The barrier for holes is the channel's valence edge less the insulator's, and that for electrons is the insulator's conduction edge less the channel's. By our own rule, the glass's valence edge passes over one filled level for every 20 anions, which in oxides usually puts it 0.2 to 0.7 eV under the highest, and with nitrogen can put it further. Its conduction edge passes over up to as many empty levels that are spread over fewer than ten atoms.", "run_times": ["r²SCAN and HSE06 on the channel's crystal (8 atoms): 8 s on 16 vCPUs (Intel Xeon).", "melt, quench and vibrations of the glass with PET-MAD, 6 runs (120 atoms): 3,420 to 3,560 s each on 4 vCPUs (AMD EPYC).", "r²SCAN relaxation of the glass in the DFT code, 6 runs (120 atoms): 211 to 1,237 s each on 16 vCPUs (AMD EPYC).", "levels of the glass in the DFT code, once with HSE06 and twice with dielectric-dependent PBE0, 6 runs (120 atoms): 498 to 1,607 s each on 16 vCPUs (AMD EPYC, Intel Xeon).", "melt and quench of the insulator on the channel with PET-MAD, 10 runs (288 atoms): 855 to 1,769 s each on 16 vCPUs (AMD EPYC, Intel Xeon).", "r²SCAN relaxation of the stack in the DFT code, 10 runs (384 atoms): 223 to 893 s each on 16 vCPUs (AMD EPYC, Intel Xeon)."]}